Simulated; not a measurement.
{"formula": "Sr2FeIrO6", "space_group": "P2_1/c", "property": "magnetic moments under pressure", "method": {"name": "r²SCAN+U (U = 2.5 eV on Fe), from cells of slightly less and more volume with the shape and atoms relaxed, at 0 K", "program": "dft", "known_error": "In our tests of r²SCAN on three strongly magnetic metals, the net moment's fall with pressure was within 12% of the measured one in two of them, but three times too small in YFe₂, and in 29 crystals whose d ln m/d ln V was 1 or more, another meta-GGA found no magnetic order in half, and typically differed by a factor of two in the rest."}, "notes": ["The values leave out spin–orbit coupling.", "The remaining notes are on the crystal's structure and ground state.", "The magnetic orders were compared without spin–orbit coupling, which is strong on Ir, and can change which is lowest.", "r²SCAN+U can choose the wrong magnetic order, or give one to a crystal that really has none."], "caution": "Some of these results are doubtful; see the notes after them.", "values": {"log_moment_slope_with_log_volume": 0.02, "hydrostatic_bulk_modulus_GPa": 175}, "structure": {"cell": {"a": 5.588, "b": 5.552, "c": 9.636, "beta": 125.41}, "sites": [["Sr", "4e", 0.2515, 0.0084, 0.75], ["Fe", "2a", 0, 0, 0], ["Ir", "2d", 0.5, 0, 0.5], ["O", "4e", 0.2094, 0.0017, 0.2527], ["O", "4e", 0.2621, 0.7341, 0.0223], ["O", "4e", 0.2886, 0.2392, 0.0223]], "relaxed_in": "r²SCAN+U (U = 2.5 eV on Fe)", "starting_structure": "a calculated one from the Alexandria database"}, "ground_state": {"method": "r²SCAN+U", "program": "dft", "energy_above_hull_meV_per_atom": 0, "magnetic_order": "ferromagnetic"}, "notes_on_the_results": {"notes": ["With 2% less and more volume (steps of 0.02 in ln V), and the shape and atoms relaxed, in the same magnetic order, the pressure changes by +3.66 and −3.34 GPa, which is a bulk modulus of 175 GPa. Each 1% of volume changes a by 0.30%, b by 0.36% and c by 0.33%, and the angles too.", "The integral of the spin density's size, which is 0.71 μB per atom, changes by −0.04% when squeezed and by +0.05% when stretched, so d ln m/d ln V is 0.02. The net moment doesn't change.", "Its elastic constants didn't settle whether the structure is mechanically stable, and these results are for it with its symmetry kept.", "The remaining notes are on the crystal's structure and ground state.", "The crystal comes out as a metal with its U, which suits insulators: a U favours moments, and an order of charges or orbitals that would open a gap can be missed."]}, "run_times": {"this_property": ["r²SCAN+U relaxation in a fixed cell, 9 runs (20 atoms, 378 k-points, spin-polarised): from 54 s (2 steps) to 7.3 min (4 steps) on 16 vCPUs (AMD EPYC), summing to 18 min."]}}